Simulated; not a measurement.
{"formula": "CrAs2", "space_group": "C2/m", "property": "magnetic ground state among collinear orders", "method": {"name": "r²SCAN", "program": "dft", "known_error": "On metals of V to Ni other than oxides and halides in our tests, it told rightly whether a magnet has a net moment or is an antiferromagnet in 82 of 96, made strong magnets' net moments 14% too large on average, and gave moments to 13 of 22 that have no magnetic order. Its competing phases and elements may have used one too. Put on one zero, their energies agreed within 0.13 meV per atom in nine of ten, but about one magnetic run in fifty ended in another state."}, "notes": ["The moments are spins alone, and a site's is that within a sphere whose radius is about 0.4 of its atom's shortest bond.", "A label such as As1 counts that element's sites, in the structure's order.", "A real form can lie above another if it is made at high pressure or temperature. DFT can also misrank two forms, as r²SCAN puts rutile above anatase, and hcp Co above bcc.", "r²SCAN puts the magnetic metals Cr, Fe and Co too low in energy beside many of their compounds, so one that has been made can seem unstable, most of all where that element is among its competing phases.", "r²SCAN can give a metal moments that are too large, or that the real one lacks, and can choose the wrong order."], "caution": "Some of these results are doubtful; see the notes after them.", "values": {"magnetic_order": "antiferromagnetic", "kind_of_order_is_decided_in_this_method": true, "net_moment_μB_per_formula_unit": 0.0, "site_moments_μB": {"Cr": [2.36, -2.36], "As1": [0.12, -0.12], "As2": [0.17, -0.17]}, "list_of_orders": [{"order": "the ground state's order (spins opposed in none of the Cr–Cr pairs at 2.93 Å, none at 3.43 Å and all at 4.45 Å)", "energy_meV_per_magnetic_atom": -152}, {"order": "spins opposed in all of the Cr–Cr pairs at 2.93 Å, none at 3.43 Å and none at 4.45 Å", "energy_meV_per_magnetic_atom": -87}, {"order": "spins opposed in all of the Cr–Cr pairs at 2.93 Å, all at 3.43 Å and half at 4.45 Å", "energy_meV_per_magnetic_atom": -82}, {"order": "spins opposed in all of the Cr–Cr pairs at 2.93 Å, none at 3.43 Å and all at 4.45 Å", "energy_meV_per_magnetic_atom": -20}, {"order": "parallel spins", "energy_meV_per_magnetic_atom": 0}]}, "structure": {"cell": {"a": 8.974, "b": 3.434, "c": 7.483, "beta": 120.58}, "sites": [["Cr", "4i", 0.1598, 0, 0.2034], ["As", "4i", 0.1483, 0, 0.5363], ["As", "4i", 0.4045, 0, 0.0948]], "relaxed_in": "r²SCAN", "starting_structure": "a calculated one from the Materials Project"}, "ground_state": {"method": "r²SCAN", "program": "dft", "energy_above_hull_meV_per_atom": 184}, "notes_on_the_results": {"notes": ["By their coarse meshes of k-points, the list's energies can be several meV off.", "The crystal lies 184 meV per atom above another structure of this formula, one built by analogy with a form of CrSb₂, in space group Pnnm.", "Spins are parallel out to 4.24 Å, and opposed in all of the Cr–Cr pairs at 4.45 Å and in none at 4.52 Å.", "This is the lowest state found from 30 collinear starts. The list's distances and energies, per Cr, are from rougher runs with fewer k-points, on one structure close to the final one. With the two compared states relaxed and with the full k-points, this state lies 115 meV per Cr below parallel spins. The list leaves out further states, from +20 up."]}}